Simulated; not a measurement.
{"formula": "TeO2", "space_group": "Pbca", "property": "Seebeck coefficient against doping and temperature", "of": {"carriers": "electrons"}, "method": {"name": "Boltzmann equation at a constant relaxation time, on HSE06's bands with spin–orbit coupling, as our own script fitted them to its levels and r²SCAN's", "program": "The DFT code and BoltzTraP2 26.3.1", "known_error": "In our only tests with gaps over 1 eV in r²SCAN, on three oxides and TiCoSb, whose gaps reach 2.2 eV, it fell short of all 14 measured coefficients, typically by a third. Our checks add no k-points between the lines that a note describes, so a value can occasionally be off by several times what they show, above all where many bands cross near an edge, as in a supercell."}, "notes": ["Each mass is that of one parabolic band with as many electrons and the same conductivity or Seebeck coefficient.", "The values without an axis are for grains of all orientations side by side.", "While one sign of carrier conducts, the coefficient depends on how the relaxation time changes with energy, and not on its length. The second set of values has scattering in proportion to the density of states, which in doped crystals missed measurements by more, nearly always falling short, and sometimes had the wrong sign.", "The highest power factor is sought among the dopings of 10¹⁷ to 10²¹ per cm³ that give the coefficient the carriers' own sign, and leave the Fermi level within 0.5 eV of the gap.", "Doping only moves the Fermi level in the static crystal's bands, which is crude at 10²¹ per cm³. Phonon drag and polarons are left out, and whether the crystal can be so doped or so heated isn't calculated.", "The remaining notes are on the crystal's structure and ground state.", "A crystal with this formula and space group has been made, but this one began from another, predicted structure, and needn't have the same arrangement of atoms.", "The gap in r²SCAN+rVV10 is typically 20 to 30% too narrow, by our tests."], "structure": {"cell": {"a": 5.21, "b": 13.784, "c": 5.105}, "sites": [["Te", "8c", 0.1869, 0.1276, 0.0755], ["O", "8c", 0.0171, 0.2076, 0.3325], ["O", "8c", 0.1375, 0.5476, 0.3272]], "relaxed_in": "r²SCAN+rVV10", "starting_structure": "a calculated one from the Alexandria database"}, "values": {"net_doping_per_cm3": [1e+18, 1e+19, 1e+20, 1e+21], "seebeck_coefficient_microvolt_per_K": {"300 K": [-526, -330, -160, -49], "600 K": [-638, -440, -250, -94], "900 K": [-697, -499, -304, -130]}, "seebeck_coefficient_with_scattering_by_density_of_states_microvolt_per_K": {"300 K": [-453, -259, -95, -30], "600 K": [-568, -371, -189, -59], "900 K": [-633, -435, -244, -85]}, "seebeck_coefficient_by_axis_microvolt_per_K": {"a": {"300 K": [-549, -354, -181, -48], "600 K": [-654, -456, -263, -90], "900 K": [-704, -505, -309, -127]}, "b": {"300 K": [null, null, -116, -46], "600 K": [-596, -399, -214, -104], "900 K": [-678, -480, -290, -151]}, "c": {"300 K": [-531, -336, -162, -52], "600 K": [-639, -442, -251, -95], "900 K": [-696, -498, -303, -126]}}, "conductivity_over_relaxation_time_1e18_per_ohm_m_s": {"300 K": [0.029, 0.29, 2.5, 21], "600 K": [0.024, 0.24, 2.3, 20], "900 K": [0.022, 0.22, 2.1, 20]}, "conductivity_over_relaxation_time_by_axis_1e18_per_ohm_m_s": {"a": {"300 K": [0.037, 0.37, 3.5, 36], "600 K": [0.036, 0.35, 3.5, 34], "900 K": [0.034, 0.34, 3.4, 32]}, "b": {"300 K": [null, null, 1.7, 8.0], "600 K": [0.014, 0.14, 1.2, 8.5], "900 K": [0.011, 0.11, 1.1, 9.0]}, "c": {"300 K": [0.026, 0.25, 2.3, 19], "600 K": [0.021, 0.21, 2.1, 18], "900 K": [0.02, 0.2, 1.9, 18]}}, "fermi_level_above_the_conduction_band_bottom_eV": {"300 K": [-0.09, -0.03, 0.04, 0.21], "600 K": [-0.25, -0.13, 0.0, 0.2], "900 K": [-0.43, -0.25, -0.07, 0.18]}, "conductivity_mass_in_electron_masses": {"300 K": [0.96, 0.98, 1.1, 1.4], "600 K": [1.2, 1.2, 1.2, 1.4], "900 K": [1.3, 1.3, 1.3, 1.4]}, "seebeck_mass_in_electron_masses": {"300 K": [1.3, 1.3, 1.4, 1.6], "600 K": [1.5, 1.5, 1.6, 1.7], "900 K": [1.6, 1.6, 1.6, 1.7]}, "highest_power_factor_over_relaxation_time_1e10_W_per_m_K2_s": {"300 K": 7.0, "600 K": 19, "900 K": 33}, "doping_at_that_power_factor_per_cm3": {"300 K": 3e+20, "600 K": 5e+20, "900 K": 8e+20}, "seebeck_coefficient_at_that_power_factor_microvolt_per_K": {"300 K": -105, "600 K": -138, "900 K": -143}, "gap_of_these_bands_eV": 3.74}, "ground_state": {"method": "r²SCAN+rVV10", "program": "dft", "energy_above_hull_meV_per_atom": 9, "magnetic_order": "none"}, "notes_on_the_results": {"notes": ["The bands are r²SCAN's, corrected by a fit to HSE06's own levels at 36 k-points. Near the edges the fit misses a point that is left out of it by about 4 meV, on average.", "The bands have a gap of 3.74 eV, against a gap of 3.01 eV in r²SCAN with spin–orbit coupling.", "The sums count the calculated bands' states within 1.2 eV of the band edges, with BoltzTraP2's limit on the Fermi function's argument (fd._FD_XMAX) set to 60. For the second set, our script finds the mean squared velocity at each energy in bins of 0.005 meV, on up to eight randomly shifted k-meshes.", "BoltzTraP2 interpolated the bands from 473 k-points that symmetry leaves distinct, and misses further points near the edges by about 1 meV. The crystal's lattice planes lie up to 13.8 Å apart, so each k-point near a band edge was put on a line of 16 across the zone, at right angles to those planes. As a check, the sums were repeated with lines of half as many, and with a Fourier series that is smoother from one line to the next, each time with other random shifts. That changes the given tables of Seebeck coefficients and conductivities by 4% or less, with a coefficient's size taken as at least 86 μV/K and at most 500. Any that it changes by over 5%, or doesn't give, is null, as is an axis's coefficient wherever its conductivity is. So is any mass or power factor that rests on one, or itself changes by over 10%, or whose best doping isn't settled.", "The remaining notes are on the crystal's structure and ground state.", "The crystal lies 9 meV per atom above another structure of this formula, a measured one (COD 1530871) in space group P4_32_12, whose strongest bonds, judged by their lengths, form a three-dimensional network."]}, "run_times": {"this_property": ["r²SCAN single point, 2 runs (24 atoms): 13 s (32 k-points) and 22 s (100 k-points) on 4 vCPUs (AMD EPYC).", "r²SCAN single point with band energies (24 atoms, 32 k-points, bands at 38 k-points): 12 s on 16 vCPUs (AMD EPYC).", "r²SCAN single point with band energies, 4 runs (24 atoms, 32 k-points, bands at 8 k-points): 15 to 17 s each on 4 vCPUs (AMD EPYC), summing to 65 s.", "r²SCAN+SOC single point with band energies, 6 runs (24 atoms, 32 k-points): from 15 s (bands at 4 k-points) to 60 s (bands at 64 k-points) on 16 vCPUs (AMD EPYC), summing to 3.4 min.", "Gaussian-process model of a hybrid's correction to the bands, 3 runs: 1 to 2 s each on 4 vCPUs (AMD EPYC), summing to 5 s.", "HSE06+SOC single point with band energies, 5 runs (24 atoms, 12 k-points, bands at 6 k-points, light settings): 75 to 87 s each on 32 vCPUs (AMD EPYC), summing to 6.9 min.", "r²SCAN+SOC single point with band energies, 6 runs (24 atoms, 32 k-points): from 92 s to 3.9 min (both of those: bands at 58 k-points) on 16 vCPUs (Intel Xeon), summing to 14 min.", "BoltzTraP2, band interpolation and Boltzmann transport, 3 runs (24 atoms, 11 bands): from 14 s (473 irreducible k-points) to 17 s (256 irreducible k-points) on 4 vCPUs (AMD EPYC), summing to 47 s.", "Together these used 8.7 vCPU-hours."]}}